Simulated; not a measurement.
{"formula": "La3MgBi5", "space_group": "P6_3/mcm", "property": "pair of antisites", "of": {"defect": "Bi and Mg on each other's sites", "charge": 0}, "method": {"name": "r²SCAN+rVV10 supercell, relaxed in a fixed cell", "program": "dft", "known_error": "It wasn't checked against measurement; in our tests larger cells changed it by up to 0.52 eV, and may change it by more where the two atoms aren't neighbours or leave their sites."}, "notes": ["Two nearby atoms of unlike elements, from among Bi, La and Mg, were exchanged in a supercell of 54 atoms that repeats every 9.8 Å, and all atoms were relaxed in the fixed cell.", "An element's sites are numbered in the order in which the structure lists them.", "The values leave out spin–orbit coupling."], "structure": {"cell": {"a": 9.807, "c": 6.537}, "sites": [["La", "6g", 0.38, 0, 0.25], ["Mg", "2b", 0, 0, 0], ["Bi", "4d", "1/3", "2/3", 0], ["Bi", "6g", 0.7349, 0, 0.25]], "relaxed_in": "r²SCAN+rVV10", "starting_structure": "a calculated one from the Materials Project"}, "values": {"energy_to_exchange_two_nearby_atoms_eV": 1.29}, "ground_state": {"method": "r²SCAN+rVV10", "program": "dft", "energy_above_hull_meV_per_atom": 46, "magnetic_order": "none"}, "notes_on_the_results": {"notes": ["The cheapest pair is Bi1–Mg (5.66 Å), whose exchange takes 1.29 eV.", "The mean distance to the atoms that were nearest to each site goes from 3.42 to 3.72 Å with Mg on Bi1's site (6 La and 2 Bi, which end at 2.97 to 4.06 Å) and from 3.12 to 3.46 Å with Bi on Mg's site (2 Mg and 6 Bi, which end at 3.24 to 3.74 Å). Those atoms are each site's nearest before the swap, and needn't be so afterwards. The distances that shorten by 0.4 Å or more, to under 3.6 Å, are 3 Bi–Mg from 4.00 to 3.07 Å and 3 Bi–Bi from 4.00 to 3.19 Å. In all, 3 La and 3 Bi move by 0.7 to 1.0 Å.", "The final run's finer k-points raised the swap's energy by 0.16 eV, which is included. One Bi lies 11.3 Å away, about as far as the supercell reaches, yet its bond to one Bi, which is 8.6 Å from the defect, goes from 3.27 to 3.17 Å. So the distortion may be that of the defect and its copies together, and a lone one's may differ. A learned potential (PET-OMat) gave DFT its first guesses. It also pushed the atoms around this pair to look for other minima, and the lowest that it reached in that way led DFT to the form that counts. Also relaxed: Bi1–Mg (5.66 Å) from its first guess, 0.07 eV higher; La–Mg (4.07 Å), 0.23 eV higher; Bi1–La (3.47 Å), 0.70 eV higher; Bi2–Mg (3.07 Å), 0.74 eV higher. Part of that comparison is only on the relaxation's coarser k-points. Further pairs were relaxed only with that potential, which puts Bi2–La (3.46 Å) and Bi2–La (3.48 Å) higher, though it can misrank them, but can't rule out Bi2–La (3.31 Å)."]}, "run_times": {"this_property": ["The learned potential PET-OMat, relaxations of a supercell with an antisite pair (54 atoms, 7 defect positions): 31 s on 16 vCPUs (Intel Xeon).", "r²SCAN+rVV10 relaxation in a fixed cell, 6 runs (54 atoms, 18 k-points): from 48 s (5 steps) to 3.3 min (10 steps) on 16 vCPUs (AMD EPYC), summing to 11 min.", "r²SCAN+rVV10 single point, 2 runs (18 atoms): 27 s (54 k-points) and 54 s (324 k-points) on 4 vCPUs (Intel Xeon 6975P-C).", "r²SCAN+rVV10 single point, 2 runs (54 atoms, 108 k-points): 72 s to 2.3 min each on 16 vCPUs (AMD EPYC).", "Together these used 4.0 vCPU-hours.", "Its runs, timed or not, include those on the perfect crystal."]}}